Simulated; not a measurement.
{"material": "amorphous SiO₂/largely crystalline HfO₂ with an oxide layer of 75% La and 25% P", "family": "dipole layers between amorphous silica and largely crystalline hafnia", "design": {"dopant": "La", "codopant": "P", "share": 25}, "added_cations_1e14_per_cm2": {"La": 5.44, "P": 1.81}, "method": "Learned potentials made this structure. NEP89 quenched the two films, and PET-MAD relaxed them, and then, with every mass set to 25 u, melted the middle of the stack at 5000 K, held it at 3200 K for 4.5 ps, cooled it to 1400 K in 9 ps and then to 100 K, and relaxed it. r²SCAN at 500 eV (PAW, Γ point, dipole correction) then relaxed it for up to 12 steps, towards 0.12 eV/Å. Atoms tagged 0 stayed where the potentials put them, and those tagged 2 moved as one body. The undoped stacks' and crystalline oxides' values were calculated beforehand in the DFT code, with the same PAW files. A threshold shift is the vacuum step of a blank, which is the same stack with a layer of HfO₂, less this stack's. In trials with P alone, no chain of bonds joined the silica to the hafnia in 3 of 16 cells. The shift of such a cell is that of two separate faces with the oxide between them, and not of a bonded gate stack.", "check_against_measurements": "This method missed its check: for six elements, differences between mean shifts were 0.32 V off, where 0.25 was allowed and predicting no change gives 0.44. That supports a large change's direction, and not its size. The other quantities are unchecked. No measured shift was compared for P.", "limits": "There is no silicon channel, gate metal or fixed charge, and the layer was put at the interface by hand. The potentials have no explicit long-range electrostatics. PET-MAD's energies favour large dipoles more than r²SCAN's do, so it probably exaggerates differences between layers. The slab's free faces can set its gap. The melt's height is fixed by an assumed volume for each oxide, which the added thickness mostly repeats.", "note": "This is one small glass. Its step scatters from glass to glass by 0.6 to 1.2 V, depending on the layer, so only the mean of many is a prediction. A state's shares are as the DFT code divides it among the atoms, and another division would give other shares.", "zero_of_the_shifts": "The blank only adds HfO₂ to HfO₂, which should shift nothing, yet its vacuum step lies 0.26 ± 0.05 V from that of the stack with no layer, for an unknown cause. So the zero of these shifts is unsure by about that much, and those from the blank were mostly more negative than the measured ones.", "threshold_shift_of_all_cells_V": {"mean": -0.515, "standard_error": 0.074, "cells": 128, "mean_from_the_stack_with_no_layer": -0.25}, "r2SCAN": {"vacuum_step_hafnia_less_silica_eV": -2.153, "slab_gap_eV": 3.968, "highest_filled_state_shares": {"O": 0.95, "Si": 0.03, "Hf": 0.0, "La": 0.02, "P": 0.0}, "lowest_empty_state_shares": {"O": 0.4, "Si": 0.0, "Hf": 0.6, "La": 0.0, "P": 0.0}, "threshold_shift_V": 0.23, "largest_force_left_eV_per_angstrom": 0.082, "dopants": {"La": {"effective_coordination_number": 5.24, "oxygen_bond_angstrom": 2.419, "share_of_its_oxygens_on_Si": 0.48, "share_of_its_oxygens_on_Hf": 0.48}, "P": {"effective_coordination_number": 3.98, "oxygen_bond_angstrom": 1.542, "share_of_its_oxygens_on_Si": 0.0, "share_of_its_oxygens_on_Hf": 0.38}}, "Si_O_Si_bridges": 42, "oxygens_on_one_Si": 12, "O_O_bonds": 0}, "structure_from_the_learned_potentials": {"cell_angstrom": [10.5, 10.5, 30.0], "elements": "O O O O O Si O Si O O O O Si O Si O Si O Si O O O O Si O Si Si Si O Si O O O Si O Si Si O Si Si O O Si O O Si O Si O O O O O O O Si Si O O O O Si O O O O O O Si O O Si O O O O Hf O Hf Hf Hf Hf O O O O O O O Hf O O O O O O Hf O Hf Hf O O O O O O Hf O O O O Hf O Hf O O O Hf O Hf O O O O Hf O O O O O Hf Hf Hf O O Hf Hf O O Hf O Hf Hf Hf O O La La O O O P O O O O La O La O P La La O O O", "tags": "1110100010101001100111111110100100011111110100100011001110100000010000101121112222212122212111212212111121221121212122222211221222121111121121121111111111111111111111", "positions_angstrom": [[4.17, 2.053, 10.172], [2.768, 7.556, 9.959], [7.143, 5.246, 11.937], [7.817, 4.798, 8.14], [2.459, 2.955, 11.97], [1.522, 1.25, 6.389], [5.402, 3.393, 7.883], [4.64, 0.647, 6.52], [6.451, 10.371, 13.034], [2.52, 8.545, 5.569], [3.741, 4.903, 9.834], [1.077, 5.396, 6.87], [4.362, 0.525, 9.596], [9.558, 6.74, 8.101], [8.636, 4.002, 6.984], [9.462, 1.023, 9.445], [3.344, 6.238, 10.784], [3.071, 0.876, 6.275], [10.462, 2.067, 8.742], [4.153, 9.16, 13.258], [0.991, 0.019, 15.842], [7.534, 6.854, 9.813], [4.28, 1.287, 12.683], [0.623, 1.612, 16.186], [0.423, 1.184, 11.674], [9.39, 8.863, 12.716], [4.947, 10.302, 12.442], [1.106, 8.886, 6.286], [0.128, 3.738, 12.408], [4.436, 5.568, 5.888], [0.708, 10.421, 5.826], [0.682, 3.003, 9.878], [4.964, 9.688, 5.887], [10.241, 6.297, 6.682], [1.336, 2.779, 5.783], [7.445, 0.207, 14.274], [5.532, 5.327, 12.389], [8.352, 1.726, 11.735], [4.018, 2.554, 11.717], [9.434, 0.762, 11.062], [4.85, 6.468, 11.458], [9.277, 5.428, 10.532], [2.011, 4.146, 6.416], [9.245, 9.692, 11.324], [1.316, 8.785, 7.913], [4.153, 4.334, 8.368], [10.482, 6.119, 14.845], [5.995, 3.208, 6.359], [0.04, 7.7, 5.904], [4.352, 5.691, 7.509], [8.519, 7.486, 12.354], [1.856, 1.721, 17.308], [7.597, 3.036, 6.253], [9.241, 5.176, 6.014], [2.939, 10.235, 9.451], [0.923, 2.716, 11.447], [8.108, 6.395, 11.266], [9.753, 3.099, 7.725], [8.736, 9.786, 13.903], [5.626, 4.54, 5.494], [3.855, 8.33, 7.808], [4.02, 8.399, 6.178], [4.667, 7.1, 5.442], [5.421, 1.825, 5.755], [1.115, 1.322, 7.934], [5.122, 10.21, 10.792], [2.792, 3.655, 7.769], [5.012, 0.698, 8.104], [2.661, 8.774, 8.83], [3.067, 4.83, 5.374], [4.974, 3.792, 12.146], [8.626, 5.834, 9.07], [2.639, 5.472, 17.305], [5.65, 1.865, 16.946], [2.215, 2.014, 24.625], [9.677, 1.762, 17.055], [3.993, 9.999, 20.475], [7.316, 5.431, 18.742], [7.465, 8.411, 24.198], [2.213, 5.825, 23.103], [0.464, 8.412, 24.2], [0.465, 3.161, 24.2], [7.465, 6.938, 22.81], [8.112, 7.135, 15.063], [0.464, 9.663, 22.616], [7.406, 0.11, 18.682], [0.465, 1.69, 22.81], [5.715, 7.266, 24.624], [0.465, 4.413, 22.617], [7.173, 4.204, 20.35], [9.212, 9.705, 24.571], [5.413, 8.576, 20.097], [5.737, 0.438, 21.017], [3.824, 9.881, 16.312], [9.213, 2.014, 24.624], [1.761, 8.135, 17.157], [3.965, 8.411, 24.201], [7.463, 1.688, 22.81], [5.592, 10.362, 17.228], [5.714, 5.825, 23.102], [6.704, 10.044, 15.57], [2.575, 3.515, 19.866], [3.981, 0.411, 18.665], [5.312, 3.587, 19.7], [2.214, 7.264, 24.626], [7.948, 2.807, 19.131], [5.713, 0.576, 23.099], [9.214, 7.264, 24.625], [2.19, 0.32, 21.044], [2.125, 5.767, 21.026], [3.962, 4.411, 22.619], [1.958, 6.911, 18.716], [7.464, 9.662, 22.614], [5.868, 6.979, 18.841], [3.962, 9.661, 22.617], [7.798, 7.823, 19.623], [2.212, 9.706, 24.574], [2.213, 0.576, 23.1], [0.464, 6.939, 22.811], [9.214, 0.576, 23.099], [5.714, 2.015, 24.625], [5.713, 4.457, 24.576], [5.138, 5.776, 16.87], [0.165, 7.735, 19.747], [7.464, 3.16, 24.2], [3.964, 1.689, 22.811], [0.679, 2.717, 15.043], [3.964, 6.937, 22.814], [7.462, 4.412, 22.617], [2.211, 4.456, 24.577], [7.237, 9.616, 20.404], [9.214, 5.825, 23.101], [9.207, 6.446, 19.083], [2.499, 8.815, 19.542], [10.389, 2.465, 20.104], [2.224, 10.082, 17.58], [3.95, 4.842, 20.566], [9.214, 4.454, 24.573], [9.136, 5.244, 20.781], [0.656, 9.544, 20.477], [5.715, 9.706, 24.573], [0.724, 4.176, 20.46], [9.305, 1.254, 19.02], [3.964, 3.16, 24.201], [3.938, 6.41, 19.253], [5.881, 8.29, 17.397], [8.484, 3.427, 13.118], [1.705, 4.672, 13.918], [2.403, 5.836, 12.019], [9.197, 10.471, 20.792], [0.409, 10.432, 18.737], [9.128, 6.124, 15.561], [3.657, 4.177, 15.553], [7.734, 1.766, 14.624], [0.516, 5.369, 18.879], [8.51, 4.687, 15.374], [3.722, 2.868, 17.843], [5.826, 5.734, 20.992], [2.064, 8.734, 14.521], [0.389, 8.538, 13.122], [3.745, 5.559, 16.223], [7.546, 3.075, 16.777], [5.84, 7.702, 14.958], [5.633, 5.694, 13.919], [3.405, 6.69, 15.223], [9.326, 6.398, 17.076]]}, "structure_after_r2SCAN": {"cell_angstrom": [10.5, 10.5, 30.0], "elements": "O O O O O Si O Si O O O O Si O Si O Si O Si O O O O Si O Si Si Si O Si O O O Si O Si Si O Si Si O O Si O O Si O Si O O O O O O O Si Si O O O O Si O O O O O O Si O O Si O O O O Hf O Hf Hf Hf Hf O O O O O O O Hf O O O O O O Hf O Hf Hf O O O O O O Hf O O O O Hf O Hf O O O Hf O Hf O O O O Hf O O O O O Hf Hf Hf O O Hf Hf O O Hf O Hf Hf Hf O O La La O O O P O O O O La O La O P La La O O O", "tags": "1110100010101001100111111110100100011111110100100011001110100000010000101121112222212122212111212212111121221121212122222211221222121111121121121111111111111111111111", "positions_angstrom": [[4.129, 2.047, 10.178], [2.717, 7.557, 9.951], [7.025, 5.264, 11.867], [7.817, 4.798, 8.14], [2.389, 2.852, 12.008], [1.522, 1.25, 6.389], [5.402, 3.393, 7.883], [4.64, 0.647, 6.52], [6.416, 10.213, 13.016], [2.52, 8.545, 5.569], [3.72, 4.902, 9.825], [1.077, 5.396, 6.87], [4.348, 0.532, 9.583], [9.558, 6.74, 8.101], [8.636, 4.002, 6.984], [9.45, 0.997, 9.378], [3.268, 6.226, 10.759], [3.071, 0.876, 6.275], [10.462, 2.067, 8.742], [4.066, 9.149, 13.175], [0.908, -0.026, 15.738], [7.518, 6.876, 9.766], [4.331, 1.279, 12.685], [0.537, 1.558, 16.104], [0.316, 1.128, 11.651], [9.329, 8.84, 12.638], [4.922, 10.273, 12.397], [1.106, 8.886, 6.286], [0.023, 3.666, 12.387], [4.436, 5.568, 5.888], [0.708, 10.421, 5.826], [0.67, 2.979, 9.893], [4.964, 9.688, 5.887], [10.241, 6.297, 6.682], [1.336, 2.779, 5.783], [7.419, 0.151, 14.221], [5.431, 5.336, 12.368], [8.225, 1.66, 11.598], [3.964, 2.528, 11.726], [9.35, 0.71, 10.979], [4.752, 6.491, 11.461], [9.211, 5.418, 10.558], [2.011, 4.146, 6.416], [9.151, 9.642, 11.235], [1.316, 8.785, 7.913], [4.153, 4.334, 8.368], [10.348, 6.143, 14.741], [5.995, 3.208, 6.359], [0.04, 7.7, 5.904], [4.352, 5.691, 7.509], [8.422, 7.477, 12.339], [1.748, 1.648, 17.247], [7.597, 3.036, 6.253], [9.241, 5.176, 6.014], [2.929, 10.238, 9.446], [0.858, 2.65, 11.46], [8.02, 6.407, 11.233], [9.753, 3.099, 7.725], [8.742, 9.786, 13.844], [5.626, 4.54, 5.494], [3.855, 8.33, 7.808], [4.02, 8.399, 6.178], [4.667, 7.1, 5.442], [5.421, 1.825, 5.755], [1.115, 1.322, 7.934], [5.119, 10.202, 10.76], [2.792, 3.655, 7.769], [5.012, 0.698, 8.104], [2.661, 8.774, 8.83], [3.067, 4.83, 5.374], [4.885, 3.798, 12.139], [8.626, 5.834, 9.07], [2.516, 5.415, 17.166], [5.574, 1.848, 16.863], [2.073, 1.906, 24.51], [9.58, 1.692, 16.952], [3.863, 9.922, 20.359], [7.177, 5.36, 18.62], [7.323, 8.303, 24.083], [2.071, 5.717, 22.988], [0.322, 8.304, 24.086], [0.323, 3.053, 24.085], [7.323, 6.83, 22.695], [7.981, 7.15, 15.014], [0.322, 9.555, 22.501], [7.274, 0.048, 18.596], [0.323, 1.582, 22.695], [5.574, 7.158, 24.509], [0.323, 4.305, 22.502], [7.038, 4.126, 20.207], [9.07, 9.597, 24.456], [5.281, 8.5, 20.0], [5.602, 0.356, 20.914], [3.748, 9.838, 16.207], [9.071, 1.906, 24.509], [1.668, 8.089, 17.04], [3.823, 8.303, 24.086], [7.321, 1.581, 22.695], [5.512, 10.352, 17.153], [5.572, 5.717, 22.987], [6.688, 10.036, 15.543], [2.443, 3.469, 19.733], [3.876, 0.35, 18.564], [5.171, 3.538, 19.56], [2.072, 7.157, 24.511], [7.832, 2.746, 18.996], [5.571, 0.468, 22.985], [9.072, 7.156, 24.51], [2.058, 0.235, 20.939], [1.985, 5.686, 20.926], [3.82, 4.303, 22.504], [1.828, 6.849, 18.572], [7.322, 9.554, 22.499], [5.734, 6.926, 18.715], [3.82, 9.553, 22.502], [7.662, 7.752, 19.507], [2.07, 9.598, 24.459], [2.072, 0.468, 22.986], [0.323, 6.831, 22.696], [9.072, 0.468, 22.984], [5.572, 1.907, 24.51], [5.572, 4.349, 24.461], [5.007, 5.783, 16.766], [0.032, 7.672, 19.593], [7.322, 3.053, 24.086], [3.822, 1.581, 22.696], [0.634, 2.693, 14.999], [3.822, 6.83, 22.699], [7.32, 4.304, 22.502], [2.069, 4.348, 24.462], [7.106, 9.532, 20.297], [9.072, 5.717, 22.986], [9.074, 6.373, 18.969], [2.373, 8.739, 19.437], [10.247, 2.394, 20.003], [2.14, 10.029, 17.474], [3.813, 4.787, 20.447], [9.072, 4.346, 24.459], [8.996, 5.175, 20.669], [0.528, 9.465, 20.35], [5.573, 9.599, 24.458], [0.594, 4.103, 20.33], [9.179, 1.177, 18.911], [3.822, 3.052, 24.086], [3.8, 6.355, 19.143], [5.772, 8.27, 17.313], [8.323, 3.381, 12.938], [1.568, 4.665, 13.879], [2.312, 5.788, 11.968], [9.065, 10.398, 20.69], [0.292, 10.368, 18.634], [8.989, 6.104, 15.438], [3.588, 4.145, 15.433], [7.661, 1.731, 14.507], [0.38, 5.292, 18.756], [8.38, 4.677, 15.175], [3.618, 2.841, 17.703], [5.688, 5.648, 20.888], [1.985, 8.722, 14.398], [0.34, 8.496, 12.973], [3.637, 5.529, 16.098], [7.488, 3.051, 16.632], [5.712, 7.738, 14.876], [5.553, 5.697, 13.895], [3.27, 6.646, 15.098], [9.176, 6.272, 16.97]]}, "run_times": ["melt and quench of 2 cells with the learned potential PET-MAD, 64 runs (166 atoms): 2,518 to 6,995 s each on 4 vCPUs (AMD EPYC, Intel Xeon).", "r²SCAN relaxation, 128 runs (166 atoms): 120 to 967 s each on 16 vCPUs (AMD EPYC, Intel Xeon).", "HSE06 single point, 4 runs (166 atoms): 465 to 1,938 s each on 16 vCPUs (AMD EPYC, Intel Xeon)."]}